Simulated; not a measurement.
{"formula": "LaSc2Mg", "space_group": "P4mm", "property": "plasma frequency and Fermi velocity", "method": {"name": "r²SCAN", "program": "The DFT code and BoltzTraP2 26.3.1", "known_error": "In our tests on 28 metals, its plasma frequencies missed the measured ones by 13% in the median and were mostly too high, most of all in the magnets Fe and FeSn, at 1.7 and 2.6 times the measured."}, "notes": ["BoltzTraP2 interpolated the bands from 192 irreducible k-points. The sums over the Fermi surface are at 300 K, without spin–orbit coupling. The plasma frequency is Drude's, unscreened. All electrons are taken to have one mean free path λ, which isn't calculated. Correlations that make electrons heavier are left out.", "These are the figures of the magnetic order that is given, and can change much with that order.", "The remaining notes are on the crystal's structure and ground state.", "r²SCAN can give a metal moments that are too large, or that the real one lacks, and can choose the wrong order."], "caution": "The crystal's structure or ground state is in some doubt; see the notes after the results.", "values": {"plasma_frequency_eV": 2.89, "rms_fermi_velocity_1e5_m_per_s": 3.31, "resistivity_times_mean_free_path_1e-16_ohm_m2": 20.8, "lowest_plasma_frequency_eV": 1.63, "highest_plasma_frequency_eV": 3.35, "resistivity_times_mean_free_path_along_best_axis_1e-16_ohm_m2": 15.8, "resistivity_times_mean_free_path_along_worst_axis_1e-16_ohm_m2": 57.5, "spin_polarisation_of_current_percent": 20}, "structure": {"cell": {"a": 3.439, "c": 9.383}, "sites": [["La", "1a", 0, 0, 0], ["Sc", "1a", 0, 0, 0.4919], ["Sc", "1b", 0.5, 0.5, 0.717], ["Mg", "1b", 0.5, 0.5, 0.2702]], "relaxed_in": "r²SCAN", "starting_structure": "a calculated one from the Alexandria database"}, "ground_state": {"method": "r²SCAN", "program": "dft", "energy_above_hull_meV_per_atom": 72, "magnetic_order": "ferromagnetic", "kind_of_order_is_decided_in_this_method": false}, "notes_on_the_results": {"notes": ["The plasma frequency is 3.35 eV in the ab plane and 1.63 along c, with a root mean square of 2.89.", "The resistivity times λ is 15.8 × 10⁻¹⁶ Ω m² in the ab plane and 57.5 along c, with a harmonic mean of 20.8.", "The mean plasma frequency is 2.24 eV for the majority spin and 1.83 eV for the minority spin, which add in squares. In these sums the two spins have 0.35 and 0.46 states per eV and atom, with root-mean-square velocities of 3.88 and 2.79 × 10⁵ m/s. With one relaxation time, the current's spin polarisation is 20%, in favour of the majority spin.", "The remaining notes are on the crystal's structure and ground state.", "The magnetic order is undecided, since the lowest states are too close to rank with confidence."]}, "run_times": {"this_property": ["r²SCAN single point with band energies, 3 runs (4 atoms, 1,936 k-points, spin-polarised): from 13 s (bands at 84 k-points) to 37 s (bands at 320 k-points) on 16 vCPUs (AMD EPYC), summing to 63 s.", "BoltzTraP2, band interpolation and Boltzmann transport, 2 runs (4 atoms, 9 bands): 3 s (84 irreducible k-points) and 4 s (192 irreducible k-points) on 4 vCPUs (AMD EPYC).", "Together these used 17 vCPU-minutes."]}}